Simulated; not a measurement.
{"formula": "TiCo6Zn5", "space_group": "P2/m", "property": "electric field gradients and quadrupole couplings", "method": {"name": "r²SCAN", "program": "dft", "known_error": "In our tests on 74 crystals, none a known magnet or with a U, 83 quadrupole couplings lay typically 10% from the measured ones, but small ones can be far off, and in four salts with nearly degenerate d orbitals Fe's Mössbauer splittings were mostly 1.6 to 3 times too large."}, "notes": ["The gradients are for atoms at rest. Vzz is the tensor's principal value of largest size. A coupling is the size of eQVzz/h, for the isotope's tabulated quadrupole moment Q (Stone, IAEA, INDC(NDS)-0833, 2021). A site's number counts its element's sites in the structure's order.", "The gradients are those of the magnetic state, whose order, uneven filling of the orbitals or slight distortion can give a site a gradient or an asymmetry that the structure's symmetry forbids. Where it makes a site's atoms differ, the largest is given. An NQR line leaves out the hyperfine field of that order, which would split it.", "The remaining notes are on the crystal's structure and ground state.", "r²SCAN puts the magnetic metals Cr, Fe and Co too low in energy beside many of their compounds, so one that has been made can seem unstable, most of all where that element is among its competing phases.", "r²SCAN can give a metal moments that are too large, or that the real one lacks, and can choose the wrong order."], "caution": "Some of these results are doubtful; see the notes after them.", "values": {"sites": {"Ti": {"Vzz_1e21_V_per_m2": -0.54, "asymmetry": 0.78, "isotope": "49Ti", "quadrupole_coupling_size_MHz": 3.23, "highest_NQR_line_MHz": 0.647}, "Co1": {"Vzz_1e21_V_per_m2": 2.76, "asymmetry": 0.69, "Vzz_axis": "at 68° to its shortest bond (to Zn)", "isotope": "59Co", "quadrupole_coupling_size_MHz": 28.0, "highest_NQR_line_MHz": 5.7}, "Co2": {"Vzz_1e21_V_per_m2": -1.53, "asymmetry": 0.63, "Vzz_axis": "at 69° to its shortest bond (to Zn)", "isotope": "59Co", "quadrupole_coupling_size_MHz": 15.6, "highest_NQR_line_MHz": 3.19}, "Zn1": {"Vzz_1e21_V_per_m2": 2.08, "asymmetry": 0.36, "isotope": "67Zn", "quadrupole_coupling_size_MHz": 6.14, "highest_NQR_line_MHz": 1.8}, "Zn2": {"Vzz_1e21_V_per_m2": -2.15, "asymmetry": 0.79, "isotope": "67Zn", "quadrupole_coupling_size_MHz": 6.33, "highest_NQR_line_MHz": 1.73}, "Zn3": {"Vzz_1e21_V_per_m2": -1.94, "asymmetry": 0.04, "isotope": "67Zn", "quadrupole_coupling_size_MHz": 5.73, "highest_NQR_line_MHz": 1.72}}}, "structure": {"cell": {"a": 4.212, "b": 5.537, "c": 6.384, "beta": 101.41}, "sites": [["Ti", "1a", 0, 0, 0], ["Co", "2j", 0.5, 0.2555, 0], ["Co", "4o", 0.1432, 0.2458, 0.3407], ["Zn", "1b", 0, 0.5, 0], ["Zn", "2m", 0.3651, 0, 0.6763], ["Zn", "2n", 0.3591, 0.5, 0.6725]], "relaxed_in": "r²SCAN", "starting_structure": "a calculated one from the Alexandria database"}, "ground_state": {"method": "r²SCAN", "program": "dft", "energy_above_hull_meV_per_atom": 100, "magnetic_order": "antiferromagnetic"}, "notes_on_the_results": {"notes": ["By Löwdin's projections, Co1's d orbitals hold 8.00 electrons, and dxy + dx²−y² − (dxz + dyz)/2 − dz² is +0.05, with z along the axis of Vzz; Co2's d orbitals hold 7.94 electrons, and dxy + dx²−y² − (dxz + dyz)/2 − dz² is −0.13, with z along the axis of Vzz. These counts move charge from anions to cations, so they compare only between sites with like neighbours, and to about 0.03 electron. A positive imbalance makes Vzz more positive, but uneven p orbitals, which aren't counted, often outweigh it.", "At Ti, Zn1, Zn2 and Zn3, a coarser mesh of k-points may change the gradient by up to a quarter, or by 0.04 × 10²¹ V/m² where it is small.", "The remaining notes are on the crystal's structure and ground state.", "The crystal's relaxation began in space group Cmmm with 12 atoms in the primitive cell, and didn't keep that symmetry.", "The pattern of the opposed spins is in doubt, since the order that was lowest in rougher runs seems to lack a change of structure by which the ground state gained."]}, "run_times": {"this_property": ["r²SCAN single point with electric field gradients, 2 runs (24 atoms, spin-polarised): 3.1 min (9×9×9 k-mesh) and 3.9 min (7×7×7 k-mesh) on 16 vCPUs.", "r²SCAN single point (24 atoms, 288 k-points, spin-polarised): 2.5 min on 16 vCPUs (Intel Xeon).", "Together these used 2.6 vCPU-hours."]}}